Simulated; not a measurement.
{"formula": "Fe2(PO4)3", "space_group": "R-3c", "property": "plasma frequency and Fermi velocity", "method": {"name": "r²SCAN+U (U = 2.5 eV on Fe)", "program": "The DFT code and BoltzTraP2 26.3.1", "known_error": "In our tests on 28 metals, its plasma frequencies missed the measured ones by 13% in the median and were mostly too high, most of all in the magnets Fe and FeSn, at 1.7 and 2.6 times the measured."}, "notes": ["BoltzTraP2 interpolated the bands from 344 irreducible k-points. The sums over the Fermi surface are at 300 K, without spin–orbit coupling. The plasma frequency is Drude's, unscreened. All electrons are taken to have one mean free path λ, which isn't calculated. Correlations that make electrons heavier are left out.", "These figures depend on the U, and this method can leave a real Mott insulator metallic.", "These are the figures of the magnetic order that is given, and can change much with that order.", "The remaining notes are on the crystal's structure and ground state.", "r²SCAN+U can choose the wrong magnetic order, or give one to a crystal that really has none."], "caution": "Some of these results are doubtful; see the notes after them.", "structure": {"cell": {"a": 8.688, "c": 22.51}, "sites": [["Fe", "12c", 0, 0, 0.1446], ["P", "18e", 0.2825, 0, 0.25], ["O", "36f", 0.0345, 0.2039, 0.905], ["O", "36f", 0.0341, 0.2015, 0.1948]], "relaxed_in": "r²SCAN+U (U = 2.5 eV on Fe)", "starting_structure": "a calculated one from the Alexandria database"}, "values": {"plasma_frequency_eV": 0.25, "rms_fermi_velocity_1e5_m_per_s": 0.67, "resistivity_times_mean_free_path_1e-16_ohm_m2": 569, "lowest_plasma_frequency_eV": 0.24, "highest_plasma_frequency_eV": 0.26, "resistivity_times_mean_free_path_along_best_axis_1e-16_ohm_m2": 558, "resistivity_times_mean_free_path_along_worst_axis_1e-16_ohm_m2": 592, "spin_polarisation_of_current_percent": -100}, "ground_state": {"method": "r²SCAN+U", "program": "dft", "energy_above_hull_meV_per_atom": 184, "magnetic_order": "ferromagnetic"}, "notes_on_the_results": {"notes": ["The plasma frequency is 0.26 eV in the ab plane and 0.24 along c, with a root mean square of 0.25.", "The resistivity times λ is 558 × 10⁻¹⁶ Ω m² in the ab plane and 592 along c, with a harmonic mean of 569.", "The mean plasma frequency is 0.00 eV for the majority spin and 0.25 eV for the minority spin, which add in squares. In these sums the two spins have 0.00 and 0.08 states per eV and atom. With one relaxation time, the current's spin polarisation is 100%, in favour of the minority spin.", "In this method it has few carriers, whose number rests on a slight overlap of the bands, so these figures are only rough.", "The remaining notes are on the crystal's structure and ground state.", "The Fe ions lie on a symmetry axis and, by a rough count from the net moment, may have their d level partly filled, and no run started from a Jahn–Teller distortion that alternates from ion to ion. So r²SCAN+U could have missed a gap that needs such a distortion, or an order of the orbitals or charges.", "The crystal comes out as a metal with its U, which suits insulators: a U favours moments, and an order of charges or orbitals that would open a gap can be missed."]}, "run_times": {"this_property": ["r²SCAN+U single point with band energies, 11 runs (34 atoms, 6×6×6 k-mesh, spin-polarised): from 47 s (bands at 24 k-points) to 2.5 min (bands at 160 k-points) on 16 vCPUs (AMD EPYC), summing to 18 min.", "BoltzTraP2, band interpolation and Boltzmann transport, 4 runs (34 atoms, 17 bands): from 4 s (24 irreducible k-points) to 5 s (344 irreducible k-points) on 4 vCPUs (AMD EPYC), summing to 17 s.", "Together these used 4.7 vCPU-hours."]}}